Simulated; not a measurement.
{"formula": "TbO2", "space_group": "Fm-3m", "property": "relaxed structure and ground state", "method": {"name": "HSEsol", "program": "dft", "in_general": "The crystal is relaxed with density functional theory in a plane-wave PAW code, using HSEsol, a hybrid of PBEsol with a quarter of exact exchange at short range, with spin. DFT starts from a learned potential's guess (PET-MAD or PET-OMat) where that lies near the starting structure, and from the starting structure too where the guess goes far. A few collinear magnetic orders are tried wherever a moment survives, and the relaxation keeps the starting symmetry unless such an order lowers it. All this is at 0 K, for perfectly ordered crystals, without zero-point energy, spin–orbit coupling, a Hubbard U or long-range dispersion forces. Here r²SCAN relaxes each crystal first and searches its magnetic orders. HSEsol then relaxes it again on a coarser k-mesh, and its energy is corrected to the usual mesh by the change that r²SCAN shows between the two. In HSE06, where we tested it, that leaves an error of about 2 meV per atom in an insulator, and up to 20 in a metal. Where both functionals give a crystal no moments and a gap of over 0.15 eV, and r²SCAN shows that the coarser mesh displaces its structure, that is corrected in the same way.", "caveats": ["HSEsol keeps HSE06's screening length, which HSE06's authors chose partly by its agreement with 13 solids' measured band gaps, and this crystal may have been among them.", "Its ground states have the 4f electrons of Tb in the valence, without multiplets, so a moment is a spin moment alone."]}, "structure": {"cell": {"a": 5.177}, "sites": [["Tb", "4a", 0, 0, 0], ["O", "8c", 0.25, 0.25, 0.25]], "relaxed_in": "HSEsol", "starting_structure": "a calculated one from the Materials Project", "before_relaxation": {"space_group": "Fm-3m", "cell": {"a": 5.472}, "sites": [["Tb", "4a", 0, 0, 0], ["O", "8c", 0.25, 0.25, 0.25]]}}, "values": {"volume_Å3_per_atom": 11.56, "density_g_per_cm3": 9.14, "band_gap_eV": 2.7, "least_direct_gap_eV": 2.83, "magnetic_order": "antiferromagnetic", "net_spin_moment_μB_per_formula_unit": 0.0, "largest_atomic_spin_moment_μB": 6.61}, "notes_on_the_results": {"notes": ["Relaxed TbO₂: space group Fm-3m, 3 atoms in the primitive cell, 11.56 Å³ per atom, 9.14 g/cm³", "Neighbours: Tb has 8 O at 2.24 Å [TbO₈ cube]. O has 4 Tb at 2.24 Å. The shortest Tb–Tb distance is 3.66 Å.", "Elemental Tb couldn't be calculated in HSEsol, so there is no formation energy.", "Tb's 4f electrons are in the valence, without spin–orbit coupling or multiplets, so its moment is a spin moment alone.", "Magnetism: antiferromagnetic, with no net moment. Spins are opposed in half of the Tb–Tb pairs at 3.66 Å and in all at 5.18 Å. The spins form alternating (111) layers, 3.0 Å apart. The moments within atomic spheres, whose radii are about 0.4 of each atom's shortest bond and so grow with it, are Tb ±6.61, O ±0.08 μB. r²SCAN searched the magnetic orders from five collinear starts, and its best with opposed spins was then relaxed in HSEsol, as were parallel spins. In HSEsol it lies 2.7 meV per Tb below them. In r²SCAN itself, the best order with opposed spins lies 7.2 meV per Tb below parallel spins.", "r²SCAN had relaxed the crystal to 12.16 Å³ per atom.", "Band gap (HSEsol): 2.70 eV, indirect. The least direct gap is 2.83 eV. That is in the zone of the magnetic cell, which is twice as large as the crystal's primitive cell and folds its bands. On this structure r²SCAN's gap is 1.23 eV, and its least direct gap is 1.27 eV."]}, "run_times": {"this_calculation": ["The learned potential PET-OMat, first guess at the structure, which DFT may not use (3 atoms): 10 s on 4 vCPUs (Intel Xeon).", "r²SCAN single point, 14 runs (spin-polarised): from 3 s (3 atoms, 7×7×7 k-mesh, light settings) to 21 s (6 atoms, 500 k-points) on 4 vCPUs (Intel Xeon), summing to 2.2 min.", "r²SCAN relaxation (3 atoms, 432 k-points, spin-polarised, 8 steps): 23 s on 4 vCPUs (Intel Xeon).", "HSEsol single point, 4 runs (spin-polarised): from 8 s (3 atoms, 128 k-points) to 24 s (6 atoms, 64 k-points) on 16 vCPUs, summing to 69 s.", "PBEsol+U single point, 4 runs (spin-polarised): from 2 s to 3 s (both of those: 3 atoms, 4×4×4 k-mesh) on 4 vCPUs, summing to 11 s.", "PBEsol+U search for the lowest filling of the orbitals, 2 runs (spin-polarised, light settings): 7 s (3 atoms, 4×4×4 k-mesh) and 21 s (6 atoms, 32 k-points) on 4 vCPUs (Intel Xeon).", "HSEsol relaxation, 2 runs (spin-polarised, 5 steps): 21 s (3 atoms, 128 k-points) and 49 s (6 atoms, 64 k-points) on 16 vCPUs (AMD EPYC).", "r²SCAN single point with band energies, 3 runs (6 atoms, 500 k-points, spin-polarised): from 22 s (bands at 15 k-points) to 31 s (bands at 100 k-points) on 4 vCPUs (Intel Xeon), summing to 81 s.", "HSEsol single point with band energies (6 atoms, 108 k-points, bands at 5 k-points, spin-polarised): 27 s on 16 vCPUs (AMD EPYC).", "Together these used 63 vCPU-minutes."]}}